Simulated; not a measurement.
{"material": "amorphous Al₄₂Si₃₆Hf₂₂ oxynitride with 21% N", "nominal_atomic_percent": {"Al": 16.03, "Hf": 8.4, "N": 12.98, "O": 48.85, "Si": 13.74}, "how_its_cells_were_made": "The learned potential PET-MAD-S 1.6 cooled 6 melts of about 100 atoms (starting temperature 3800 to 4500 K) at 83 to 98 K/ps, with its pressure corrected to DFT's, to 45% of their starting temperature, and then to 300 K in a few ps. VASP, in r²SCAN+rVV10 without spin, then relaxed each glass's atoms and volume at 0 K. Springs kept the hot anions from pairing. So fast a quench leaves more disorder than a real glass has, and the composition may really crystallise or unmix.", "cell": "Number 3 of 6. One cell's values scatter about the glass's.", "atoms_in_the_cell": {"Al": 17, "Hf": 8, "N": 13, "O": 50, "Si": 14}, "structure": {"method": "A learned potential's quench, last relaxed in r²SCAN+rVV10 by our DFT code.", "cubic_cell_side_angstrom": 10.746, "positions_angstrom": {"Al": [[3.68, 9.39, 4.8], [6.58, 8.45, 0.19], [2.13, 0.01, 10.17], [8.18, 3.35, 2.05], [1.09, 2.04, 8.52], [0.03, 10.26, 7.42], [5.12, 10.71, 6.99], [4.32, 1.63, 9.02], [7.92, 0.39, 1.08], [9.77, 0.69, 9.73], [2.76, 3.66, 2.54], [4.06, 8.87, 9.37], [4.82, 5.75, 3.39], [7.0, 2.88, 10.19], [7.47, 0.03, 8.7], [0.96, 7.95, 5.86], [4.3, 3.61, 5.3]], "Hf": [[2.58, 0.39, 2.77], [5.8, 4.79, 7.99], [7.63, 1.5, 4.54], [4.32, 7.16, 6.39], [1.46, 7.25, 8.82], [2.72, 3.95, 9.75], [10.63, 2.96, 3.99], [9.95, 4.28, 9.6]], "N": [[9.56, 4.46, 7.59], [6.12, 6.71, 7.79], [5.34, 8.65, 5.02], [6.45, 10.14, 0.95], [2.51, 1.85, 9.69], [8.4, 3.56, 3.98], [3.01, 0.32, 4.86], [8.07, 10.1, 4.34], [1.25, 4.06, 8.29], [4.89, 5.89, 1.62], [4.87, 9.03, 7.72], [1.5, 10.56, 1.14], [4.84, 7.92, 10.67]], "O": [[2.91, 5.97, 10.31], [9.93, 1.12, 4.34], [7.95, 1.56, 2.35], [0.62, 8.61, 7.61], [3.12, 6.84, 7.95], [2.93, 9.09, 3.22], [2.32, 8.93, 9.6], [9.58, 10.64, 0.63], [3.66, 0.84, 7.42], [1.4, 4.77, 2.74], [7.96, 1.15, 10.11], [5.89, 4.44, 10.2], [8.45, 3.68, 0.19], [2.71, 8.42, 5.91], [10.24, 6.44, 9.75], [10.58, 9.61, 5.61], [1.1, 1.12, 6.9], [0.63, 0.12, 9.13], [7.11, 9.06, 9.23], [2.54, 7.15, 1.73], [8.09, 7.55, 0.47], [5.51, 1.83, 10.55], [10.06, 3.47, 2.11], [10.67, 8.34, 0.66], [3.71, 3.65, 1.0], [7.26, 4.51, 6.35], [9.96, 5.97, 1.52], [1.76, 2.26, 3.08], [7.35, 3.35, 8.48], [7.38, 9.07, 6.74], [6.42, 3.62, 1.8], [3.96, 4.16, 3.68], [8.4, 2.1, 6.35], [0.83, 4.29, 0.19], [10.27, 2.31, 9.35], [0.45, 3.98, 5.51], [3.6, 6.73, 4.16], [10.45, 9.7, 2.95], [4.31, 3.42, 8.54], [4.12, 10.61, 10.12], [0.74, 6.32, 6.81], [4.26, 0.8, 1.91], [1.02, 7.43, 4.13], [5.98, 2.97, 4.87], [9.16, 10.69, 8.18], [6.0, 0.83, 8.24], [6.14, 0.35, 5.56], [2.94, 2.8, 5.92], [4.61, 5.03, 6.32], [6.37, 5.59, 4.14]], "Si": [[0.07, 9.78, 1.38], [6.43, 8.33, 7.89], [8.31, 3.49, 7.13], [5.27, 4.39, 0.99], [7.05, 4.28, 4.71], [9.75, 10.2, 4.33], [9.63, 7.13, 0.4], [2.4, 7.52, 3.3], [2.63, 1.25, 6.17], [0.39, 4.73, 6.95], [6.76, 9.52, 5.25], [0.25, 4.74, 1.63], [3.81, 6.82, 0.69], [5.15, 0.4, 0.62]]}}, "density": {"method": "The volume that VASP's r²SCAN+rVV10 gave after the learned potential's quench.", "known_error": "It was 4% from the measured density (root mean square) in 45 oxide glasses and dense films.", "g_per_cm3": 4.37}, "thermal_conductivity": {"method": "Calculated by the harmonic theory of Allen and Feldman, in r²SCAN+rVV10 without spin, by our plane-wave PAW DFT code. That relaxed the cell's atoms again at its volume, to 0.003 eV/Å, and found its force constants by perturbation theory, at 500 eV and Γ. They were interpolated to 4×4×4 wavevectors, with the long-ranged forces of the Born charges. A mode's diffusivity sums its couplings to the others by the heat flux, and we gave that sum's delta function a Gaussian's standard deviation of 1.4 meV, which is four spacings of the lower half of the modes. The modes have Bose–Einstein statistics, and the structure is frozen at every temperature. Anharmonicity, the long free paths of sound waves, any electrons' heat and a film's interfaces are left out.", "known_error": "It usually reads low, and it failed its check on films. For about 55 bulk oxide glasses at room temperature, it gave a median 0.8 of the measured value, and 0.65 to 1.1 for eight in ten. About a quarter of those were measured as diffusivities, which we multiplied by our own heat capacities. For 19 oxide and nitride films the median was 0.8 too, but that range was 0.5 to 1.6, and it predicted the changes between one laboratory's films no better than assuming none. In–Zn and In–Ga–Zn oxides read 0.45 to 0.75, and no oxide of Hf or Zr could be checked. Other temperatures are nearly unchecked, and the cold values can be much lower still, as Si₃N₄'s was at 100 K.", "at_300_k_w_per_m_k": 0.876, "along_x_y_and_z_at_300_k_w_per_m_k": [0.933, 0.817, 0.878], "by_temperature_w_per_m_k": {"100 K": 0.363, "150 K": 0.549, "200 K": 0.69, "250 K": 0.796, "300 K": 0.876, "400 K": 0.982, "500 K": 1.05, "600 K": 1.09}}, "dielectric_response": {"method": "Perturbation theory in r²SCAN+rVV10 by our DFT code, on a shifted 2×2×2 mesh, with the ions' part from the harmonic modes at Γ. One soft mode can dominate that part in a cell.", "known_error": "These weren't themselves checked against measurements. In 356 oxide cells both constants were a median 2% above those of a method in VASP, whose static constant erred by about 25% against measured oxides. That one was 1.6 to 1.8 times too high for five of nine films with much La or Zr, and only 0.4 to 0.6 of the four highest measured constants, those of Nb₂O₅, SrTa₂O₆, LaLuO₃ and a bismuth borate.", "electronic_dielectric_constant": 3.24, "static_dielectric_constant": 9.48, "mean_born_charges_e": {"Al": 2.83, "Hf": 4.46, "N": -2.31, "O": -1.99, "Si": 3.27}}, "run_times": ["r²SCAN+rVV10 relaxation, perturbation theory with a field and Allen–Feldman sums in our DFT code (102 atoms): 507 s on 16 vCPUs (AMD EPYC)."]}